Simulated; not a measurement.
{"formula": "Sn3AsSe2", "space_group": "C2/c", "property": "Bader charges", "method": {"name": "r²SCAN+rVV10, with Bader's analysis of the density", "program": "our DFT code", "known_error": "In our tests on over 100 crystals, our DFT code's and VASP's mean charges of an element differed by 0.01 e in the median, and by about 0.3 e at most, in perchlorates, where our DFT code's match a calculation with all the electrons."}, "notes": ["A Bader charge is not an oxidation state: in a salt it's usually smaller, and in an alloy it also counts how the atoms share the space.", "Our own script averages the atoms' charges, and gives any maximum of the density on a bond between two like atoms of a non-metal or metalloid to those atoms.", "Electrons between the atoms, as in an electride, count as an atom's unless the density has a maximum there.", "The values leave out spin–orbit coupling."], "values": {"mean_charges_e": {"Sn": 0.85, "As": -0.81, "Se": -0.87}, "mean_basin_volumes_Å3": {"Sn": 22.8, "As": 27.0, "Se": 28.9}}, "structure": {"cell": {"a": 7.287, "b": 12.53, "c": 7.122, "beta": 109.51}, "sites": [["Sn", "4c", 0.25, 0.25, 0], ["Sn", "8f", 0.2339, 0.0782, 0.4954], ["As", "4e", 0, 0.9155, 0.25], ["Se", "4e", 0, 0.2463, 0.25], ["Se", "4e", 0, 0.5857, 0.25]], "relaxed_in": "r²SCAN+rVV10", "starting_structure": "a calculated one from the Alexandria database"}, "ground_state": {"method": "r²SCAN+rVV10", "program": "our DFT code", "energy_above_hull_meV_per_atom": 56, "magnetic_order": "none"}, "run_times": {"this_property": ["Our DFT code, r²SCAN+rVV10 single point with Bader charges (12 atoms, 288 k-points): 27 s on 16 vCPUs (Intel Xeon)."]}}